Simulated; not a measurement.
{"formula": "Ca2Ni4GeSi", "space_group": "P-3m1", "property": "electric field gradients and quadrupole couplings", "method": {"name": "r²SCAN", "program": "our DFT code", "known_error": "In our tests on 74 crystals, 83 quadrupole couplings of various elements lay typically 10% from the measured ones, and within 25% four times in five, though small ones can be far off."}, "notes": ["The gradients are for atoms at rest. Vzz is the tensor's principal value of largest size. A coupling is the size of eQVzz/h, for the isotope's tabulated quadrupole moment Q (Stone, IAEA, INDC(NDS)-0833, 2021). A site's number counts its element's sites in the structure's order."], "caution": "Some of these results are doubtful; see the notes after them.", "values": {"sites": {"Ca": {"Vzz_1e21_V_per_m2": -3.77, "asymmetry": 0.0, "Vzz_axis": "along c (towards a neighbouring Ni)", "isotope": "43Ca", "quadrupole_coupling_size_MHz": 3.72, "highest_NQR_line_MHz": 0.796}, "Ni1": {"Vzz_1e21_V_per_m2": 4.0, "asymmetry": 0.0, "isotope": "61Ni", "quadrupole_coupling_size_MHz": 15.7, "highest_NQR_line_MHz": 7.84}, "Ni2": {"Vzz_1e21_V_per_m2": 3.31, "asymmetry": 0.0, "isotope": "61Ni", "quadrupole_coupling_size_MHz": 13.0, "highest_NQR_line_MHz": 6.48}, "Ge": {"Vzz_1e21_V_per_m2": 14.6, "asymmetry": 0.0, "isotope": "73Ge", "quadrupole_coupling_size_MHz": 69.2, "highest_NQR_line_MHz": 11.5}, "Si": {"Vzz_1e21_V_per_m2": 5.62, "asymmetry": 0.0}}}, "structure": {"cell": {"a": 4.01, "c": 9.806}, "sites": [["Ca", "2d", "1/3", "2/3", 0.2516], ["Ni", "2d", "1/3", "2/3", 0.5371], ["Ni", "2d", "1/3", "2/3", 0.9614], ["Ge", "1a", 0, 0, 0], ["Si", "1b", 0, 0, 0.5]], "relaxed_in": "r²SCAN", "starting_structure": "a calculated one from the Open Quantum Materials Database"}, "ground_state": {"method": "r²SCAN", "program": "our DFT code", "energy_above_hull_meV_per_atom": 14, "magnetic_order": "none"}, "notes_on_the_results": {"notes": ["The gradient at Ni1 and Ni2 is less sure than the known error says. In our repeats of gradients over 0.3 × 10²¹ V/m² that passed our other checks, our DFT code's and VASP's sizes differed by over a quarter at 17 of 48 sites of Ni and 12 of 44 of Ir, against 4% of all others.", "At Ni1, Ni2, Ge and Si, a coarser mesh of k-points may change the gradient by up to a quarter, or by 0.04 × 10²¹ V/m² where it is small."]}, "run_times": {"this_property": ["Our DFT code, r²SCAN single point with electric field gradients, 2 runs (8 atoms): 14 s (1,701 k-points) and 17 s (3,087 k-points) on 16 vCPUs (AMD EPYC)."]}}